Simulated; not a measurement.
{"material": "amorphous Si₀.₇Ti₀.₃O₂ on InP", "family": "amorphous insulators on silicon, germanium and other cubic channels", "design": {"channel": "InP", "host": "Si", "guest": "Ti", "share": 0.3, "nitrogen": 0}, "what": "one periodic stack of amorphous Si₀.₇Ti₀.₃O₂ and InP(001), with two interfaces", "formula": "In48Ti15O112P40Si35", "method": "A stack is periodic, with two abrupt interfaces on InP(001), and has no native oxide, interlayer, hydrogen or fixed charge. Both of the channel's faces end in In. The insulator has just enough extra anions to take the electrons of the faces' cut bonds. The insulator was melted and quenched between the faces by the learned potential PET-MAD, with every mass set to 25 u, under restraints that keep the channel whole, its back bonds free of anions, the anions apart and the film unpolarised. Then r²SCAN relaxed it for up to about eight steps at one k-point, with the channel's inner planes held, and lined up the two sides by the potentials at their atoms. The insulator's edges are medians over 6 cells of the glass alone, which PET-MAD quenched and r²SCAN relaxed. They are from PBE0 with 1/ε∞ of exact exchange, in one snapshot of PET-MAD's zero-point and 300 K vibrations. The channel's edges are HSE06's at r²SCAN's lattice, with the valence edge raised as spin–orbit coupling raises r²SCAN's. The code is our DFT code, but for the channel's lattice and spin–orbit shift and the glass's ε∞, which are VASP's.", "check_against_measurements": {"summary": "This method failed its check, against internal photoemission from one group on 12 channels and photoemission from seven groups on silicon. Between channels, a change in the insulator's conduction edge over the channel's valence edge was 0.68 eV off (root mean square), where 0.5 was allowed and predicting no change gives 0.70. A change of insulator was 0.69 eV off for electrons, against 0.64, and 0.87 for holes, against 0.92. Without silica, both were about twice as far off as predicting no change. Against internal photoemission, the conduction edges of insulators other than silica lay 0.5 eV too low on silicon, on average, and 0.5 eV too high on germanium. Barriers for holes were 0.7 eV too high on average, and Al₂O₃'s and HfO₂'s on silicon 0.9 to 2.3 eV too high. Nine of the alloy channels weren't compared, SiGe among them. The channel's gap, which the barrier for electrons subtracts, is unchecked, as are the density, the permittivity and the bonds.", "properties": {}}, "caveats": ["The potential feels no long-range field, and it sets where the ions near the interface end up, and so the interface's dipole. Melting eight pairs again in r²SCAN moved their mean barriers by up to 0.7 eV, and the standard errors leave that out.", "A stack has a gap if r²SCAN gives it over 0.3 eV at its one k-point. The others are averaged in, and the mean is unsound if they are the majority.", "By our own rule, a cell is partly crystallised if its cations' strongest Bragg peak is over half a perfect crystal's. Glassy ones have 0.15 to 0.4 of it, and some lie between.", "The hybrid's gaps of these glasses can miss those of real films by about 2 eV either way. Silica's is 9.9 eV against a measured 8.9 (Afanas'ev and Stesmans, 2000)."], "this_stack": {"electron_barrier_ev": 2.914, "hole_barrier_ev": 2.968, "r2scan_gap_at_one_k_point_ev": 1.76}, "mean_of_all_stacks": {"electron_barrier_ev": 2.582, "hole_barrier_ev": 3.3, "percent_with_a_gap": 100.0}, "partly_crystallised": false, "strongest_bragg_peak_of_the_cations": 0.183, "mean_atom_of_the_channel_faces": {"bonds_to_insulator_anions": 2.5, "bonds_to_insulator_cations": 0.125, "bonds_along_the_face": 0.0, "share_with_under_four_bonds": 0.0}, "largest_force_left_ev_angstrom": 0.067, "quench_ps": 13.8, "structure_from_learned_potential": {"lattice_angstrom": [[11.81, 0.0, 0.0], [0.0, 11.81, 0.0], [0.0, 0.0, 33.804]], "sites_fractional": [["In", 0.9922, 0.0167, 0.4436], ["In", 0.2558, 0.2805, 0.4329], ["In", 0.9609, 0.4901, 0.4401], ["In", 0.272, 0.7765, 0.4449], ["In", 0.4941, 0.9991, 0.4353], ["In", 0.7395, 0.2464, 0.4228], ["In", 0.4815, 0.4968, 0.4284], ["In", 0.7323, 0.8165, 0.441], ["P", 0.115, 0.3941, 0.3933], ["P", 0.3753, 0.136, 0.3943], ["P", 0.1167, 0.8756, 0.401], ["P", 0.363, 0.64, 0.3927], ["P", 0.6164, 0.3839, 0.388], ["P", 0.8857, 0.1278, 0.3894], ["P", 0.6173, 0.8875, 0.3852], ["P", 0.8614, 0.6392, 0.3985], ["In", 0.0089, 0.2576, 0.3485], ["In", 0.245, 0.9998, 0.3534], ["In", 0.9997, 0.7476, 0.3532], ["In", 0.2468, 0.5049, 0.3489], ["In", 0.4964, 0.2465, 0.3473], ["In", 0.7564, 0.0052, 0.3471], ["In", 0.4984, 0.7488, 0.3475], ["In", 0.7584, 0.5114, 0.3496], ["P", 0.125, 0.125, 0.3057], ["P", 0.375, 0.375, 0.3057], ["P", 0.125, 0.625, 0.3057], ["P", 0.375, 0.875, 0.3057], ["P", 0.625, 0.125, 0.3057], ["P", 0.875, 0.375, 0.3057], ["P", 0.625, 0.625, 0.3057], ["P", 0.875, 0.875, 0.3057], ["In", 0.0, 0.0, 0.262], ["In", 0.25, 0.25, 0.262], ["In", 0.0, 0.5, 0.262], ["In", 0.25, 0.75, 0.262], ["In", 0.5, 0.0, 0.262], ["In", 0.75, 0.25, 0.262], ["In", 0.5, 0.5, 0.262], ["In", 0.75, 0.75, 0.262], ["P", 0.125, 0.375, 0.2183], ["P", 0.375, 0.125, 0.2183], ["P", 0.125, 0.875, 0.2183], ["P", 0.375, 0.625, 0.2183], ["P", 0.625, 0.375, 0.2183], ["P", 0.875, 0.125, 0.2183], ["P", 0.625, 0.875, 0.2183], ["P", 0.875, 0.625, 0.2183], ["In", 0.0, 0.25, 0.1747], ["In", 0.25, 0.0, 0.1747], ["In", 0.0, 0.75, 0.1747], ["In", 0.25, 0.5, 0.1747], ["In", 0.5, 0.25, 0.1747], ["In", 0.75, 0.0, 0.1747], ["In", 0.5, 0.75, 0.1747], ["In", 0.75, 0.5, 0.1747], ["P", 0.125, 0.125, 0.131], ["P", 0.375, 0.375, 0.131], ["P", 0.125, 0.625, 0.131], ["P", 0.375, 0.875, 0.131], ["P", 0.625, 0.125, 0.131], ["P", 0.875, 0.375, 0.131], ["P", 0.625, 0.625, 0.131], ["P", 0.875, 0.875, 0.131], ["In", 0.001, 0.0001, 0.0852], ["In", 0.2556, 0.2403, 0.0898], ["In", 0.0068, 0.4926, 0.0886], ["In", 0.2512, 0.7513, 0.0874], ["In", 0.5118, 0.9916, 0.0882], ["In", 0.7512, 0.2431, 0.0857], ["In", 0.5114, 0.493, 0.0888], ["In", 0.7522, 0.7475, 0.0878], ["P", 0.1295, 0.3597, 0.0461], ["P", 0.3772, 0.1109, 0.0478], ["P", 0.1369, 0.8789, 0.042], ["P", 0.3986, 0.636, 0.0491], ["P", 0.6152, 0.3605, 0.0417], ["P", 0.8665, 0.1137, 0.0394], ["P", 0.6394, 0.8767, 0.0427], ["P", 0.8873, 0.6238, 0.0475], ["In", 0.9957, 0.2438, 0.001], ["In", 0.2752, 0.9945, 0.994], ["In", 0.0014, 0.759, 0.0002], ["In", 0.2702, 0.4961, 0.0196], ["In", 0.4544, 0.247, 0.998], ["In", 0.7882, 0.9498, 0.9887], ["In", 0.5074, 0.7621, 0.999], ["In", 0.7517, 0.4947, 0.0112], ["O", 0.0838, 0.3628, 0.6547], ["O", 0.6682, 0.5241, 0.6692], ["O", 0.1237, 0.6728, 0.5648], ["O", 0.3384, 0.6643, 0.5766], ["Si", 0.8776, 0.1254, 0.7131], ["Si", 0.1066, 0.6212, 0.8241], ["O", 0.1774, 0.9521, 0.9427], ["O", 0.446, 0.1739, 0.8371], ["Si", 0.9472, 0.0149, 0.855], ["O", 0.8108, 0.1754, 0.4955], ["O", 0.7047, 0.4498, 0.5955], ["O", 0.9942, 0.0024, 0.8994], ["O", 0.6619, 0.4236, 0.8815], ["O", 0.3528, 0.3015, 0.9105], ["O", 0.1131, 0.1965, 0.7719], ["O", 0.2682, 0.5456, 0.5177], ["O", 0.6526, 0.3081, 0.6835], ["O", 0.8605, 0.4091, 0.6697], ["O", 0.5675, 0.1877, 0.9584], ["O", 0.5356, 0.5647, 0.6066], ["O", 0.4597, 0.4926, 0.9105], ["O", 0.1446, 0.1562, 0.4509], ["Ti", 0.083, 0.046, 0.7724], ["Si", 0.7468, 0.679, 0.9525], ["Si", 0.0956, 0.685, 0.6126], ["O", 0.8113, 0.5523, 0.9478], ["Ti", 0.3138, 0.9378, 0.5229], ["O", 0.6416, 0.1152, 0.4528], ["Si", 0.6656, 0.5565, 0.6233], ["O", 0.8996, 0.8114, 0.7693], ["O", 0.6528, 0.9601, 0.9511], ["Si", 0.9814, 0.3622, 0.6871], ["O", 0.8144, 0.6938, 0.8331], ["O", 0.0571, 0.1378, 0.9589], ["O", 0.0246, 0.5872, 0.9452], ["O", 0.2385, 0.4981, 0.9303], ["Ti", 0.4428, 0.2925, 0.8058], ["O", 0.4687, 0.5777, 0.4812], ["O", 0.7518, 0.1512, 0.7303], ["O", 0.3261, 0.8094, 0.7961], ["O", 0.7429, 0.4447, 0.7347], ["O", 0.2666, 0.0814, 0.5125], ["O", 0.9782, 0.6617, 0.719], ["Si", 0.5394, 0.4849, 0.8708], ["O", 0.241, 0.1422, 0.8773], ["Si", 0.926, 0.9442, 0.6539], ["O", 0.9036, 0.3426, 0.5366], ["O", 0.5157, 0.1026, 0.6924], ["O", 0.6368, 0.8004, 0.5422], ["O", 0.2892, 0.3123, 0.8044], ["O", 0.1541, 0.9106, 0.7571], ["O", 0.9678, 0.9321, 0.9726], ["O", 0.9127, 0.4013, 0.9846], ["Si", 0.3877, 0.4866, 0.5038], ["O", 0.4648, 0.9587, 0.8241], ["O", 0.4801, 0.4149, 0.836], ["Si", 0.1636, 0.6055, 0.9458], ["O", 0.3526, 0.92, 0.4646], ["O", 0.6038, 0.8769, 0.7664], ["O", 0.9618, 0.696, 0.6196], ["Si", 0.8091, 0.3121, 0.5048], ["O", 0.2789, 0.0165, 0.6542], ["O", 0.0236, 0.4428, 0.7231], ["O", 0.2374, 0.9314, 0.5705], ["O", 0.8629, 0.0535, 0.6722], ["O", 0.64, 0.6432, 0.9806], ["O", 0.7742, 0.7701, 0.708], ["Ti", 0.0525, 0.3813, 0.5321], ["Si", 0.5914, 0.9357, 0.8094], ["O", 0.7001, 0.2575, 0.8296], ["O", 0.702, 0.4664, 0.8088], ["Si", 0.3574, 0.4241, 0.931], ["O", 0.8932, 0.5457, 0.777], ["O", 0.8531, 0.1132, 0.8524], ["O", 0.3595, 0.9679, 0.7374], ["O", 0.6839, 0.3508, 0.5186], ["Si", 0.7344, 0.0645, 0.4852], ["Si", 0.9988, 0.403, 0.8637], ["O", 0.9652, 0.8655, 0.6914], ["O", 0.8166, 0.9702, 0.4636], ["O", 0.9528, 0.237, 0.7029], ["Ti", 0.6446, 0.755, 0.7368], ["O", 0.0302, 0.7342, 0.8269], ["Ti", 0.6076, 0.2015, 0.7191], ["Si", 0.7367, 0.7125, 0.529], ["Si", 0.9336, 0.4823, 0.9463], ["O", 0.6724, 0.0188, 0.5249], ["O", 0.3843, 0.7591, 0.8812], ["O", 0.8349, 0.3646, 0.46], ["O", 0.8412, 0.7415, 0.5583], ["O", 0.5668, 0.6119, 0.8559], ["O", 0.2926, 0.4396, 0.6218], ["O", 0.2288, 0.6632, 0.8398], ["O", 0.1911, 0.7224, 0.9235], ["Si", 0.143, 0.1286, 0.4986], ["O", 0.0482, 0.0451, 0.8251], ["O", 0.2568, 0.0734, 0.8048], ["O", 0.4614, 0.9419, 0.5378], ["Si", 0.8425, 0.7489, 0.6061], ["Si", 0.3009, 0.7809, 0.8419], ["O", 0.8299, 0.7678, 0.9747], ["O", 0.5835, 0.886, 0.4737], ["O", 0.4174, 0.0625, 0.9069], ["Si", 0.7199, 0.1289, 0.8436], ["Ti", 0.6189, 0.4592, 0.5502], ["O", 0.1658, 0.7897, 0.6314], ["O", 0.7104, 0.7252, 0.9105], ["O", 0.1085, 0.5776, 0.7785], ["Si", 0.5856, 0.9105, 0.5213], ["O", 0.3618, 0.3936, 0.4669], ["O", 0.4438, 0.86, 0.6705], ["Ti", 0.4015, 0.9995, 0.6873], ["O", 0.8884, 0.8982, 0.8412], ["Si", 0.3219, 0.1665, 0.9151], ["O", 0.3806, 0.8547, 0.9649], ["Si", 0.1534, 0.4434, 0.6241], ["Ti", 0.6801, 0.7138, 0.8582], ["Ti", 0.5735, 0.07, 0.9265], ["O", 0.3788, 0.4037, 0.9788], ["O", 0.6391, 0.8496, 0.8429], ["O", 0.0375, 0.983, 0.6289], ["O", 0.0768, 0.3014, 0.8497], ["O", 0.6705, 0.0475, 0.8095], ["Ti", 0.351, 0.0473, 0.8438], ["O", 0.2523, 0.8989, 0.8639], ["Ti", 0.184, 0.9384, 0.6209], ["Si", 0.2439, 0.6649, 0.5416], ["O", 0.9745, 0.4007, 0.9116], ["Si", 0.7584, 0.5271, 0.7718], ["O", 0.9508, 0.0525, 0.745], ["O", 0.6556, 0.1092, 0.8848], ["O", 0.8386, 0.8748, 0.6251], ["Si", 0.9072, 0.7834, 0.8163], ["O", 0.3713, 0.6446, 0.6604], ["O", 0.0448, 0.0336, 0.5009], ["O", 0.0486, 0.4775, 0.4912], ["Si", 0.0484, 0.0095, 0.943], ["O", 0.8711, 0.3918, 0.8478], ["O", 0.7838, 0.7185, 0.4849], ["O", 0.1323, 0.5741, 0.6368], ["O", 0.304, 0.1546, 0.963], ["O", 0.3002, 0.7627, 0.7216], ["Si", 0.7372, 0.382, 0.8435], ["O", 0.6876, 0.6438, 0.7689], ["O", 0.2575, 0.7689, 0.5093], ["O", 0.5194, 0.6993, 0.7139], ["Si", 0.2819, 0.8633, 0.7543], ["Si", 0.9065, 0.7789, 0.7221], ["O", 0.1244, 0.2493, 0.5206], ["O", 0.7348, 0.6734, 0.6196], ["Ti", 0.1793, 0.2178, 0.8199], ["O", 0.1789, 0.6271, 0.9926], ["O", 0.0569, 0.524, 0.8532], ["Si", 0.0035, 0.5558, 0.7483], ["Ti", 0.2932, 0.8362, 0.9168], ["O", 0.4609, 0.4376, 0.5408], ["O", 0.5238, 0.2605, 0.7594], ["Si", 0.7334, 0.4173, 0.6883], ["Si", 0.4058, 0.7415, 0.6917], ["O", 0.104, 0.4232, 0.5802], ["Ti", 0.382, 0.5678, 0.6155], ["O", 0.6799, 0.5876, 0.5336]]}, "structure_after_r2scan": {"lattice_angstrom": [[11.81, 0.0, 0.0], [0.0, 11.81, 0.0], [0.0, 0.0, 33.804]], "sites_fractional": [["In", 0.9889, 0.0079, 0.4427], ["In", 0.2498, 0.2765, 0.4343], ["In", 0.957, 0.4778, 0.441], ["In", 0.2678, 0.7756, 0.4444], ["In", 0.491, 0.9965, 0.436], ["In", 0.7332, 0.2396, 0.4238], ["In", 0.4816, 0.4912, 0.4292], ["In", 0.7267, 0.81, 0.4412], ["P", 0.1133, 0.3916, 0.3933], ["P", 0.3718, 0.1349, 0.3952], ["P", 0.1151, 0.8722, 0.3995], ["P", 0.3633, 0.6365, 0.3939], ["P", 0.6158, 0.38, 0.3881], ["P", 0.8831, 0.1257, 0.3903], ["P", 0.6143, 0.8868, 0.3853], ["P", 0.8613, 0.6353, 0.4], ["In", 0.0068, 0.2553, 0.3487], ["In", 0.2445, 0.9985, 0.3533], ["In", 0.9973, 0.7434, 0.3529], ["In", 0.246, 0.5035, 0.3492], ["In", 0.4938, 0.2443, 0.3475], ["In", 0.7548, 0.0035, 0.3473], ["In", 0.4967, 0.7465, 0.3478], ["In", 0.7576, 0.5099, 0.35], ["P", 0.125, 0.125, 0.3057], ["P", 0.375, 0.375, 0.3057], ["P", 0.125, 0.625, 0.3057], ["P", 0.375, 0.875, 0.3057], ["P", 0.625, 0.125, 0.3057], ["P", 0.875, 0.375, 0.3057], ["P", 0.625, 0.625, 0.3057], ["P", 0.875, 0.875, 0.3057], ["In", 0.0, 0.0, 0.262], ["In", 0.25, 0.25, 0.262], ["In", 0.0, 0.5, 0.262], ["In", 0.25, 0.75, 0.262], ["In", 0.5, 0.0, 0.262], ["In", 0.75, 0.25, 0.262], ["In", 0.5, 0.5, 0.262], ["In", 0.75, 0.75, 0.262], ["P", 0.125, 0.375, 0.2183], ["P", 0.375, 0.125, 0.2183], ["P", 0.125, 0.875, 0.2183], ["P", 0.375, 0.625, 0.2183], ["P", 0.625, 0.375, 0.2183], ["P", 0.875, 0.125, 0.2183], ["P", 0.625, 0.875, 0.2183], ["P", 0.875, 0.625, 0.2183], ["In", 0.0, 0.25, 0.1747], ["In", 0.25, 0.0, 0.1747], ["In", 0.0, 0.75, 0.1747], ["In", 0.25, 0.5, 0.1747], ["In", 0.5, 0.25, 0.1747], ["In", 0.75, 0.0, 0.1747], ["In", 0.5, 0.75, 0.1747], ["In", 0.75, 0.5, 0.1747], ["P", 0.125, 0.125, 0.131], ["P", 0.375, 0.375, 0.131], ["P", 0.125, 0.625, 0.131], ["P", 0.375, 0.875, 0.131], ["P", 0.625, 0.125, 0.131], ["P", 0.875, 0.375, 0.131], ["P", 0.625, 0.625, 0.131], ["P", 0.875, 0.875, 0.131], ["In", 0.9998, 0.0006, 0.0849], ["In", 0.2556, 0.2405, 0.089], ["In", 0.0092, 0.4902, 0.0884], ["In", 0.2547, 0.7488, 0.0861], ["In", 0.5087, 0.9946, 0.0883], ["In", 0.7506, 0.2432, 0.0856], ["In", 0.506, 0.4994, 0.087], ["In", 0.7537, 0.7446, 0.0885], ["P", 0.1302, 0.3583, 0.0442], ["P", 0.373, 0.1079, 0.0459], ["P", 0.134, 0.878, 0.0415], ["P", 0.4027, 0.6443, 0.0438], ["P", 0.6121, 0.3593, 0.041], ["P", 0.8617, 0.1106, 0.0388], ["P", 0.6369, 0.8742, 0.045], ["P", 0.8873, 0.6215, 0.0474], ["In", 0.995, 0.2376, 0.0006], ["In", 0.2636, 0.9931, 0.9918], ["In", 0.999, 0.757, 0.0003], ["In", 0.2712, 0.4988, 0.0187], ["In", 0.4572, 0.2436, 0.9975], ["In", 0.7763, 0.9391, 0.9896], ["In", 0.5172, 0.7863, 0.9902], ["In", 0.7571, 0.4862, 0.0122], ["O", 0.0822, 0.3502, 0.653], ["O", 0.669, 0.5075, 0.6705], ["O", 0.1216, 0.6637, 0.5625], ["O", 0.3367, 0.6553, 0.5753], ["Si", 0.8748, 0.1128, 0.7115], ["Si", 0.0848, 0.6129, 0.8232], ["O", 0.1626, 0.9467, 0.9402], ["O", 0.4343, 0.1651, 0.8334], ["Si", 0.9297, 0.996, 0.8539], ["O", 0.8101, 0.1652, 0.4981], ["O", 0.6878, 0.4315, 0.597], ["O", 0.9745, 0.9916, 0.8987], ["O", 0.6588, 0.4164, 0.8806], ["O", 0.3447, 0.2962, 0.9088], ["O", 0.0904, 0.193, 0.7765], ["O", 0.267, 0.5427, 0.5147], ["O", 0.6482, 0.2871, 0.678], ["O", 0.8576, 0.3904, 0.6657], ["O", 0.5585, 0.1637, 0.9572], ["O", 0.5289, 0.5608, 0.611], ["O", 0.4564, 0.4832, 0.9101], ["O", 0.133, 0.1589, 0.4533], ["Ti", 0.0768, 0.0355, 0.7733], ["Si", 0.7444, 0.6747, 0.9509], ["Si", 0.0929, 0.6753, 0.6101], ["O", 0.8033, 0.5441, 0.9501], ["Ti", 0.3082, 0.9356, 0.5221], ["O", 0.6404, 0.1086, 0.4545], ["Si", 0.6593, 0.5422, 0.6247], ["O", 0.8886, 0.8118, 0.7665], ["O", 0.6199, 0.9267, 0.9551], ["Si", 0.9781, 0.3486, 0.6847], ["O", 0.7822, 0.6893, 0.8225], ["O", 0.0448, 0.1335, 0.9559], ["O", 0.0177, 0.574, 0.9423], ["O", 0.2352, 0.4945, 0.9305], ["Ti", 0.4403, 0.2856, 0.8028], ["O", 0.4774, 0.5615, 0.4837], ["O", 0.7489, 0.1382, 0.729], ["O", 0.3114, 0.7951, 0.7947], ["O", 0.7456, 0.4022, 0.7328], ["O", 0.2671, 0.0816, 0.5115], ["O", 0.9614, 0.6497, 0.7194], ["Si", 0.5349, 0.4755, 0.8703], ["O", 0.2324, 0.1379, 0.8747], ["Si", 0.9182, 0.9309, 0.652], ["O", 0.8885, 0.3418, 0.539], ["O", 0.5125, 0.0872, 0.6914], ["O", 0.6219, 0.7879, 0.5422], ["O", 0.2881, 0.3084, 0.7972], ["O", 0.1474, 0.9033, 0.755], ["O", 0.9563, 0.9303, 0.9728], ["O", 0.9107, 0.3946, 0.9848], ["Si", 0.386, 0.4775, 0.5045], ["O", 0.4464, 0.949, 0.8195], ["O", 0.4749, 0.4041, 0.8359], ["Si", 0.1541, 0.5989, 0.9451], ["O", 0.3468, 0.9196, 0.4638], ["O", 0.5987, 0.8435, 0.7718], ["O", 0.9588, 0.6859, 0.6161], ["Si", 0.8003, 0.3025, 0.5061], ["O", 0.2683, 0.0105, 0.6543], ["O", 0.0169, 0.4332, 0.72], ["O", 0.2297, 0.9289, 0.5694], ["O", 0.8572, 0.0409, 0.6708], ["O", 0.6275, 0.6524, 0.9743], ["O", 0.7612, 0.7618, 0.7068], ["Ti", 0.0412, 0.3616, 0.5336], ["Si", 0.5763, 0.9178, 0.8112], ["O", 0.6782, 0.2387, 0.8341], ["O", 0.6921, 0.4402, 0.806], ["Si", 0.3522, 0.4174, 0.9304], ["O", 0.8821, 0.5217, 0.7754], ["O", 0.8427, 0.1001, 0.8486], ["O", 0.3556, 0.9534, 0.7361], ["O", 0.6715, 0.3361, 0.5177], ["Si", 0.7331, 0.0553, 0.4866], ["Si", 0.9855, 0.3921, 0.8626], ["O", 0.9564, 0.8505, 0.6891], ["O", 0.8144, 0.9617, 0.4642], ["O", 0.9513, 0.2238, 0.7013], ["Ti", 0.6349, 0.7326, 0.7359], ["O", 0.0045, 0.7228, 0.8246], ["Ti", 0.6048, 0.1878, 0.7166], ["Si", 0.7215, 0.6995, 0.5292], ["Si", 0.9248, 0.4729, 0.9454], ["O", 0.67, 0.0058, 0.5255], ["O", 0.3663, 0.7512, 0.8795], ["O", 0.8276, 0.3549, 0.4615], ["O", 0.8289, 0.7327, 0.5566], ["O", 0.5601, 0.6038, 0.8563], ["O", 0.2898, 0.4264, 0.6211], ["O", 0.2045, 0.6586, 0.8399], ["O", 0.1775, 0.7178, 0.9236], ["Si", 0.1376, 0.1154, 0.4994], ["O", 0.0322, 0.0081, 0.8233], ["O", 0.2399, 0.0689, 0.8027], ["O", 0.4551, 0.9388, 0.5376], ["Si", 0.8368, 0.7356, 0.6043], ["Si", 0.2825, 0.7727, 0.8406], ["O", 0.8249, 0.7609, 0.9755], ["O", 0.5766, 0.8792, 0.4739], ["O", 0.408, 0.0574, 0.9033], ["Si", 0.7071, 0.109, 0.8443], ["Ti", 0.6091, 0.4429, 0.5506], ["O", 0.1627, 0.7802, 0.6291], ["O", 0.7334, 0.7148, 0.9063], ["O", 0.0942, 0.5659, 0.778], ["Si", 0.5782, 0.9017, 0.5214], ["O", 0.3606, 0.3855, 0.4674], ["O", 0.429, 0.8492, 0.6673], ["Ti", 0.3932, 0.9888, 0.6857], ["O", 0.8615, 0.8817, 0.8422], ["Si", 0.3127, 0.1614, 0.9128], ["O", 0.37, 0.8596, 0.9608], ["Si", 0.1515, 0.4323, 0.6228], ["Ti", 0.6694, 0.7095, 0.858], ["Ti", 0.5577, 0.0458, 0.9261], ["O", 0.375, 0.3957, 0.9779], ["O", 0.6101, 0.8456, 0.8505], ["O", 0.0295, 0.97, 0.6271], ["O", 0.0796, 0.3027, 0.8507], ["O", 0.6554, 0.03, 0.8098], ["Ti", 0.3382, 0.0401, 0.8409], ["O", 0.2379, 0.8935, 0.8616], ["Ti", 0.1774, 0.9305, 0.6198], ["Si", 0.2433, 0.6589, 0.5401], ["O", 0.9537, 0.3894, 0.91], ["Si", 0.75, 0.4938, 0.7679], ["O", 0.9499, 0.0412, 0.743], ["O", 0.6543, 0.0751, 0.8869], ["O", 0.8305, 0.8616, 0.6234], ["Si", 0.8848, 0.7763, 0.8127], ["O", 0.3542, 0.6333, 0.6593], ["O", 0.0562, 0.0054, 0.4984], ["O", 0.05, 0.448, 0.4904], ["Si", 0.0341, 0.0041, 0.9413], ["O", 0.8626, 0.3638, 0.8445], ["O", 0.7616, 0.701, 0.4841], ["O", 0.1284, 0.5636, 0.6344], ["O", 0.2939, 0.147, 0.9601], ["O", 0.2895, 0.7511, 0.7201], ["Si", 0.7273, 0.3631, 0.8428], ["O", 0.6746, 0.6034, 0.7584], ["O", 0.2564, 0.7655, 0.5088], ["O", 0.5083, 0.6909, 0.7108], ["Si", 0.2732, 0.8518, 0.7525], ["Si", 0.8937, 0.7694, 0.7205], ["O", 0.0987, 0.221, 0.5267], ["O", 0.7352, 0.6543, 0.6194], ["Ti", 0.1777, 0.2214, 0.8181], ["O", 0.1653, 0.6216, 0.9921], ["O", 0.0314, 0.5183, 0.8525], ["Si", 0.9915, 0.5417, 0.747], ["Ti", 0.2777, 0.8327, 0.9153], ["O", 0.4498, 0.4284, 0.5438], ["O", 0.5234, 0.2518, 0.757], ["Si", 0.7315, 0.3935, 0.6854], ["Si", 0.3932, 0.7314, 0.6893], ["O", 0.1031, 0.4135, 0.5786], ["Ti", 0.3753, 0.5575, 0.6147], ["O", 0.671, 0.5737, 0.537]]}, "definitions": "The barrier for holes is the channel's valence edge less the insulator's, and that for electrons is the insulator's conduction edge less the channel's. By our own rule, the glass's valence edge passes over one filled level for every 20 anions, which in oxides usually puts it 0.2 to 0.7 eV under the highest, and with nitrogen can put it further. Its conduction edge passes over up to as many empty levels that are spread over fewer than ten atoms.", "run_times": ["r²SCAN and HSE06 on the channel's crystal in our DFT code (8 atoms): 28 s on 16 vCPUs (AMD EPYC).", "melt, quench and vibrations of the glass with PET-MAD, 6 runs (111 atoms): 951 to 2,157 s each on 4 vCPUs (AMD EPYC, Intel Xeon).", "r²SCAN relaxation of the glass in our DFT code, 6 runs (111 atoms): 108 to 285 s each on 16 vCPUs (AMD EPYC).", "levels of the glass in our DFT code, once with HSE06 and twice with dielectric-dependent PBE0, 6 runs (111 atoms): 272 to 908 s each on 16 vCPUs (AMD EPYC, Intel Xeon).", "melt and quench of the insulator on the channel with PET-MAD, 10 runs (250 atoms): 1,313 to 2,666 s each on 16 vCPUs (AMD EPYC).", "r²SCAN relaxation of the stack in our DFT code, 10 runs (250 atoms): 185 to 471 s each on 16 vCPUs (AMD EPYC, Intel Xeon)."]}